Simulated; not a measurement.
{"property": "capture of carriers at a defect's level", "host": "wurtzite AlN", "formula": "AlN", "space_group": "P6_3mc", "defect": "Hf on a site of Al next to Ti on a site of Al", "symbol": "Hf_Al–Ti_Al", "level": "(0/-1)", "series": ["Capture at the levels of Hf_Al–Ti_Al in wurtzite AlN", "Capture at the (0/-1) level of Hf_Al in wurtzite AlN, alone and with a neighbouring defect", "Capture at the (0/-1) level of Ti_Al in wurtzite AlN, alone and with a neighbouring defect"], "method": "Every value is calculated by DFT, and not measured, in our plane-wave PAW DFT code. Each is under its method's name: the screened hybrid HSE06; DD-r²SCAN, which is r²SCAN with a share of 1/ε∞ = 0.236 of unscreened exact exchange; the middle-range hybrid HISS; or plain r²SCAN, whose gap is too narrow. The cell has 160 sites, on r²SCAN's lattice, with one mean-value k-point and smooth cutoffs centred on 480 eV (HSE06 and HISS) and 510 eV (DD-r²SCAN and r²SCAN). Each charge's start came from a search of many sites, shapes and spins in r²SCAN and HSE06, on an earlier build. HSE06 relaxed those starts. To find two states that a downhill path joins, one charge's structure is then given the other charge and relaxed. Each method relaxed both states at those spins, and followed each along the line through the minima, with closed shells kept unpolarised. Lower electronic states were searched for at both minima's structures, and not at the other points. The points take a looser SCF tolerance than the default, which moved a test's energy by under 0.2 meV. Where the carrier leaves its orbital on the defect, the difference of the two curves is extended as a straight line. Levels have Kumagai and Oba's correction (Phys. Rev. B 89, 195205), and count from that method's own band edges. The ions beyond the cell are added, as a second vibration that a point charge displaces, to the relaxation energies, Huang–Rhys factors, light, barriers and cross-sections. Cross-sections follow Alkauskas, Yan and Van de Walle (Phys. Rev. B 90, 075202), on each method's anharmonic curves. All take HSE06's electron–phonon coupling with the bands within 26 meV of the edge, uncorrected for the cell's charge, and a point charge's Sommerfeld factor at HSE06's harmonic mean mass. That analysis is by our own code. There is no spin–orbit coupling, dispersion term, vibrational entropy or narrowing of the gap by vibrations.", "lab_check": {"result": "This kind missed most of the marks that were set before it was compared with measurements. Only its levels passed. The figures are HSE06's, mostly for Si, Ge and GaN, and no gate oxide or silicon nitride was checked.", "levels": "Passed in HSE06 and DD-r²SCAN, and missed in the other two. 55 of 57 were found, and missed by 0.13 eV on average (10% of the gap), and by up to 0.67. DD-r²SCAN's missed by 0.13, HISS's by 0.18 and r²SCAN's by 0.28. Differences within a host missed by 0.14 eV, which is 90% of their mean size, though those over 0.2 eV had the right sign in 93% of pairs. The only three in oxides (Ga₂O₃ and ZnO) were all about 0.4 eV too shallow (34 to 71% of their depth). HSE06's gaps of GaN and AlN are 8% too narrow, and the other hybrids' 5 to 16% too wide. Oxides' gaps may be further off.", "relaxation_energies": "Missed. 20 were too large by 0.17 eV on average (53% of the measured mean), as an offset and not a factor, and the other hybrids' were larger still. In GaN about 0.07 eV of that comes from how the measured ones are defined. Changes within a host were good to 28%, and those over 0.1 eV had the right sign in 96% of pairs. Ten phonon energies were 37% too low, largely as they leave out the ions beyond the cell.", "light": "Missed. All 16 energies were too low, by 0.45 eV on average (17%; DD-r²SCAN's missed by 12% and HISS's by 11%) and by up to 1.3 in ZnO, though changes over 0.2 eV within a host all had the right sign. Ten widths in GaN were within 11% on average, but their order was unreliable.", "cross_sections": "Missed badly. 30 of 44 got a value. The 16 that release under three times their relaxation energy were off by a median factor of 10, and by up to 10⁵. The other 14 were off by a median factor of about 6,000, and by up to 10¹⁰ or more, nearly all too low, as were all 7 at attractive centres.", "barriers": "Missed. The cross-sections' own had a value for only 11, which missed by 0.02 eV on average, or as much as their size. Of the 16 classical barriers on the curves, 8 were under 0.1 eV, and the rest were 0.12 to 2.3 eV. So a high barrier or a small cross-section here doesn't show that the real capture is slow."}, "known_error": "A random sample, of 69 levels of 25 defects, was repeated in HSE06 in a cell about twice as large, at one k-point. In gaps over 2 eV the levels moved by 0.3% of the gap on average, the relaxation energies by 1.5% of their mean and the barriers by 5% of theirs. In narrower gaps those were 1.3%, 7% and 27%, the last mostly in a few cases. Cross-sections typically moved under twofold, but at worst by over 10⁵ (in Ge). By the later, fuller set of those repeats, about one in nine distances between the minima, and one in seven Huang–Rhys factors, moved by 10% or more. Searching 26 crossings in all coordinates changed their barriers by about 20% of their mean, and lowered 5 by over 0.1 eV. In a small cell, VASP's HSE06 repeated 172 sums of the two relaxation energies to 0.3% of their mean in the wider gaps, and to 0.5% in the narrower. In one more it ended in another electronic state, and was 55% higher. A barrier that rests on an extended curve is rough. Searching 61 defects again, with three times the random moves, found a lower state at 7 of their 183 stable charges (4%).", "definitions": "Q is the mass-weighted distance along the straight line from the higher charge's minimum (x = 0) to the lower's (x = 1). A charge's relaxation energy is its energy at the other's structure above its own minimum. Its phonon energy is from the cell's curvature along Q about that minimum, and its Huang–Rhys factor counts the phonons in its relaxation. A barrier on the curves is the least classical energy at which the two states meet, with the carrier at its band's edge. Tunnelling or a crossing off the line can make a real activation energy far lower, and a repulsive centre's field adds to it. Marcus's is (released − λ)²/4λ, for the mean relaxation energy λ, where the two are within twofold. A capture is inverted if it releases more than the final charge's relaxation energy. Light's energies are vertical ones, between the level and that band's edge. They're given where they lie in the gap and both charges keep the carrier on the defect, and don't show that it glows. A width is at half height, for a Gaussian. It takes one vibration along the line for all those in the cell, and so is narrower than they would give wherever soft and stiff ones both take part. A cross-section is for direct capture by many phonons alone, into one final structure, and is the coefficient over √(3kT/m), with the density-of-states mass. It leaves out capture through excited or hydrogen-like states, other vibrations, Auger capture and light, so a real one can be far larger. The carrier is taken to be in its band, though many oxides trap holes by themselves. A host's atom between the sites, with an empty site beside it, has sometimes just swung aside by about 1 Å, with its bonds whole. A small v is a vacancy.", "notes_with_values_in_HSE06_unless_they_name_another_method": ["Some of these results are doubtful; see the notes after them."], "band_gap_eV": {"HSE06": 5.59, "DD-r²SCAN": 6.65, "HISS": 6.62, "r²SCAN": 4.91}, "level_above_valence_band_eV": {"HSE06": 5.03, "DD-r²SCAN": 5.52, "HISS": 5.58, "r²SCAN": 4.37}, "distance_between_the_minima_u½Å": {"HSE06": 1.57, "DD-r²SCAN": 1.55, "HISS": 1.43, "r²SCAN": 1.58}, "longest_move_of_an_atom_Å": {"HSE06": 0.12, "DD-r²SCAN": 0.11, "HISS": 0.11, "r²SCAN": 0.11}, "part_of_each_relaxation_energy_from_ions_beyond_the_cell_eV": 0.2, "states": [{"charge": 0, "net_spin_μB": 2, "structure_in_HSE06": "One Hf lies on a 4-fold site of Al, with 4 N at 2.02 to 2.09 Å. One Ti lies on a 4-fold site of Al, with 4 N at 1.99 to 2.11 Å. Those two atoms are 2.91 Å apart.", "relaxation_energy_eV": {"HSE06": 0.74, "DD-r²SCAN": 0.79, "HISS": 0.8, "r²SCAN": 0.7}, "phonon_energy_meV": {"HSE06": 42, "DD-r²SCAN": 45, "HISS": 50, "r²SCAN": 41}, "Huang_Rhys_factor": {"HSE06": 14.0, "DD-r²SCAN": 15.0, "HISS": 14.0, "r²SCAN": 14.0}}, {"charge": -1, "net_spin_μB": 3, "structure_in_HSE06": "One Hf lies on a 4-fold site of Al, with 4 N at 2.02 to 2.15 Å. One Ti lies on a 4-fold site of Al, with 4 N at 2.06 to 2.18 Å. Those two atoms are 2.76 Å apart.", "relaxation_energy_eV": {"HSE06": 0.66, "DD-r²SCAN": 0.72, "HISS": 0.73, "r²SCAN": 0.64}, "phonon_energy_meV": {"HSE06": 41, "DD-r²SCAN": 44, "HISS": 48, "r²SCAN": 40}, "Huang_Rhys_factor": {"HSE06": 13.0, "DD-r²SCAN": 14.0, "HISS": 13.0, "r²SCAN": 13.0}}], "electron_capture": {"reaction": "Hf_Al–Ti_Al(0) + e⁻ → Hf_Al–Ti_Al(-1)", "centre": "neutral", "energy_released_eV": {"HSE06": 0.57, "DD-r²SCAN": 1.13, "HISS": 1.04, "r²SCAN": 0.53}, "barrier_on_the_curves_eV": {"HSE06": 0.0, "DD-r²SCAN": 0.07, "HISS": 0.04, "r²SCAN": 0.01}, "Marcus's_barrier_eV": {"HSE06": 0.01, "DD-r²SCAN": 0.05, "HISS": 0.03, "r²SCAN": 0.01}, "emitted_light_eV": {"DD-r²SCAN": 0.41, "HISS": 0.31}, "absorbed_light_that_frees_the_carrier_eV": {"HSE06": 1.31, "DD-r²SCAN": 1.92, "HISS": 1.84, "r²SCAN": 1.23}, "doubts_on_the_cross_section": "The coupling along the line is very weak, as it is where symmetry forbids it, so other vibrations, or a band just past the edge, may carry the capture.", "direct_multiphonon_cross_section_at_300_K_cm²": {"HSE06": 2.6e-18, "DD-r²SCAN": 7e-19, "HISS": 1.1e-18, "r²SCAN": 2.5e-18}, "its_range_among_the_hybrids_in_decades": 0.6, "in_HSE06": {"coupling_eV_per_u½Å": 0.0009, "coupling_taken_at": "Hf_Al–Ti_Al(-1)", "Sommerfeld_factor_at_300_K": 1.0, "coefficient_at_300_K_cm³_per_s": 5.4e-11, "cross_section_cm²": {"150 K": 4e-18, "450 K": 1.9e-18}, "its_activation_energy_near_300_K_eV": -0.02}}, "hole_capture": {"reaction": "Hf_Al–Ti_Al(-1) + h⁺ → Hf_Al–Ti_Al(0)", "centre": "attractive", "energy_released_eV": {"HSE06": 5.03, "DD-r²SCAN": 5.52, "HISS": 5.58, "r²SCAN": 4.37}, "barrier_rests_on_an_extended_curve_in": "HSE06", "barrier_on_the_curves_eV": {"HSE06": "over 2.5", "DD-r²SCAN": "over 2.5", "HISS": "over 2.5", "r²SCAN": "over 2.5"}, "Marcus's_barrier_eV": {"HSE06": "over 2.5", "DD-r²SCAN": "over 2.5", "HISS": "over 2.5", "r²SCAN": "over 2.5"}, "emitted_light_eV": {"HSE06": 4.29, "DD-r²SCAN": 4.73, "HISS": 4.77, "r²SCAN": 3.68}, "its_width_at_0_K_eV": {"HSE06": 0.51, "DD-r²SCAN": 0.53, "HISS": 0.54, "r²SCAN": 0.49}, "absorbed_light_that_frees_the_carrier_eV": {"DD-r²SCAN": 6.24, "HISS": 6.3}, "doubts_on_the_cross_section": "In HSE06 the capture releases over three times its relaxation energy, where one vibration gives far too little, and other routes usually take over. An attractive centre often captures much faster through its hydrogen-like states.", "direct_multiphonon_cross_section_at_300_K_cm²": {"HSE06": "under 1e-24", "DD-r²SCAN": "under 1e-24", "HISS": "under 1e-24", "r²SCAN": "under 1e-24"}, "in_HSE06": {"coupling_eV_per_u½Å": 0.0083, "coupling_taken_at": "Hf_Al–Ti_Al(0)", "Sommerfeld_factor_at_300_K": 16.0}}, "agreement_between_methods": {"the_level_lies": {"in the gap's upper half": "HSE06, DD-r²SCAN, HISS and r²SCAN"}, "the_lower_barrier_on_the_curves_is": {"the electron's": "HSE06, DD-r²SCAN, HISS and r²SCAN"}, "the_electron's_capture_is": {"not inverted": "HSE06 and r²SCAN", "inverted": "DD-r²SCAN and HISS"}, "the_hole's_capture_is": {"inverted": "HSE06, DD-r²SCAN, HISS and r²SCAN"}, "range_of_λ_among_the_hybrids_as_percent_of_its_mean": 9}, "atoms_in_HSE06": {"orbital_that_takes_the_carrier": "By Löwdin's projections at x = 0.5 and one k-point, which can make like atoms differ, it has 73% on Ti1 (mostly d), and 1% on the half of the atoms that is furthest from the defect.", "bonds_and_near_distances_that_change_most_Å_from_0_to_-1": ["Hf1–Ti1 2.91 → 2.76", "N1–Ti1 1.989 → 2.066", "N7–Ti1 2.106 → 2.179", "N8–Hf1 2.979 → 3.039", "N6–Hf1 2.088 → 2.147", "N2–Ti1 2.018 → 2.065", "Al1–N1 1.878 → 1.839"], "columns": "atom | place at x = 0, in Å from the defect's middle | move to x = 1, in Å | moments at x = 0 and 1, in μB | Bader charges likewise", "nearest_atoms": ["Hf1 | -0.74 -1.25 0.00 | 0.05 0.05 0.03 | 0.28 0.50 | 2.21 2.02", "Ti1 | 0.74 1.25 0.00 | -0.04 -0.08 0.07 | 1.17 1.55 | 1.60 1.34", "N1 | 2.46 0.42 -0.58 | 0.04 0.00 -0.05 | 0.04 0.07 | -2.35 -2.42", "N2 | -1.05 0.63 -0.68 | -0.06 -0.01 -0.06 | 0.06 0.09 | -2.17 -2.20", "N3 | 0.88 -2.32 -0.61 | 0.00 -0.03 -0.01 | 0.03 0.05 | -2.32 -2.35", "N4 | -0.83 -1.32 2.06 | -0.01 -0.02 0.05 | 0.01 0.04 | -2.31 -2.34", "N5 | 0.75 1.38 2.07 | -0.01 0.03 0.10 | 0.04 0.06 | -2.37 -2.42", "N6 | -2.48 -2.26 -0.57 | 0.01 0.00 0.01 | 0.02 0.04 | -2.31 -2.35", "N7 | 0.71 3.28 -0.56 | 0.01 -0.02 0.02 | 0.04 0.03 | -2.37 -2.39", "N8 | -0.81 -1.32 -2.97 | 0.00 -0.01 -0.03 | 0.00 0.00 | -2.48 -2.48", "Al1 | 2.32 0.47 -2.45 | -0.01 0.00 -0.01 | 0.01 0.02 | 2.48 2.48"]}, "curves_in_HSE06": {"columns": "x | Q in u½Å | the cell's energy in eV above its own minimum, of Hf_Al–Ti_Al(0) | of Hf_Al–Ti_Al(-1). Brackets mark a point that the curve leaves out, as one charge's electrons are changing their state there or before it, and a dash one that wasn't obtained.", "points": ["-2.38 | -3.73 | 2.552 | –", "-1.69 | -2.64 | 1.374 | –", "-1.08 | -1.69 | 0.588 | (1.731)", "-0.51 | -0.80 | 0.136 | 0.986", "0.00 | 0.00 | 0.000 | 0.458", "0.25 | 0.39 | 0.033 | 0.265", "0.50 | 0.78 | 0.134 | 0.121", "0.75 | 1.18 | 0.302 | 0.031", "1.00 | 1.57 | 0.540 | 0.000", "1.54 | 2.41 | 1.280 | 0.150", "2.07 | 3.24 | 2.329 | 0.611", "2.60 | 4.07 | 3.704 | 1.408", "3.15 | 4.94 | (5.478) | 2.606"]}, "host_crystal": {"primitive_cell_Å": ["3.1071 0.0000 0.0000", "-1.5536 2.6908 0.0000", "0.0000 0.0000 4.9789"], "supercell_matrix": [[-4, 0, 0], [1, -2, 2], [2, 5, 0]], "nearest_image_Å": 12.4, "means_over_directions_in_r²SCAN": {"optical_permittivity": 4.24, "static_permittivity": 8.23, "mean_longitudinal_optical_phonon_meV": 113}, "masses_of_one_band_and_valley_in_HSE06": {"electron": {"density_of_states": 0.3, "harmonic_mean": 0.3}, "hole": {"density_of_states": 1.6, "harmonic_mean": 0.64}}}, "notes_on_the_results": {"notes_with_values_in_HSE06_unless_they_name_another_method": ["In the search for starts Hf_Al–Ti_Al(-1) had another spin within 0.1 eV, so its spin is undecided."]}, "run_times": ["HSE06 relaxation and search for lower electronic states in our DFT code, 3 runs (160 atoms): 22 to 41 s each on one H100.", "HSE06 in our DFT code: both charges' relaxations, the points of both curves, and the searches for lower electronic states (160 atoms): 224 s on one H100.", "HSE06 relaxation of the perfect supercell, and band edges in the primitive cell, in our DFT code (160 atoms): 16 s on one H200.", "HSE06 electron–phonon couplings with the band edges in our DFT code (160 atoms): 122 s on one H100.", "DD-r²SCAN in our DFT code: both charges' relaxations, the points of both curves, and the searches for lower electronic states (160 atoms): 329 s on one H100.", "DD-r²SCAN relaxation of the perfect supercell, and band edges in the primitive cell, in our DFT code (160 atoms): 17 s on one H200.", "HISS in our DFT code: both charges' relaxations, the points of both curves, and the searches for lower electronic states (160 atoms): 280 s on one H100.", "HISS relaxation of the perfect supercell, and band edges in the primitive cell, in our DFT code (160 atoms): 34 s on one H200.", "r²SCAN in our DFT code: both charges' relaxations, the points of both curves, and the searches for lower electronic states (160 atoms): 924 s on 32 vCPUs (AMD EPYC 9755).", "r²SCAN relaxation of the perfect supercell, and band edges in the primitive cell, in our DFT code (160 atoms): 12 s on one H200."]}